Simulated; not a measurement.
{"formula": "NaYMgWO6", "space_group": "P2_1", "property": "dielectric response", "method": {"name": "r²SCAN perturbation theory, at 0 K", "program": "dft", "known_error": "In our tests against measurements, in r²SCAN, electronic permittivities under 5, in transition metals' compounds, were typically 10% off (4 crystals), and static ones under 20 were 4% off (85, mostly measured at room temperature)."}, "notes": ["The indices and the reflectance, at normal incidence, hold well below the gap and above the vibrations, and the polarisability is by Clausius and Mossotti's relation. A single permittivity is a mean over directions, and the single index and the reflectance follow from the mean electronic permittivity. The principal indices are listed lowest first, and the birefringence is their spread.", "Tensors have x along a and y in the plane of a and b, and a Born tensor is that of the atom at its site's listed position, with a row for each direction of the field. An element's sites are numbered in the structure's order.", "The listed frequencies are harmonic, at Γ and transverse, with each degenerate set given once. Stability away from Γ wasn't calculated.", "The static permittivity is for a cell that keeps its shape, so it leaves out any part from a piezoelectric strain.", "The values leave out spin–orbit coupling.", "The remaining notes are on the crystal's structure and ground state.", "In a wide-gap oxide of Ti, V, Nb, Ta, Mo or W, the gap in r²SCAN is typically 0 to 15% below the measured edge of absorption, by our tests."], "structure": {"cell": {"a": 5.334, "b": 5.499, "c": 7.782, "beta": 90.32}, "sites": [["Na", "2a", 0.2471, 0, 0.0013], ["Y", "2a", 0.2636, 0.0967, 0.5007], ["Mg", "2a", 0.2499, 0.5414, 0.7527], ["W", "2a", 0.2392, 0.5346, 0.2363], ["O", "2a", 0.0529, 0.2153, 0.778], ["O", "2a", 0.075, 0.2346, 0.2172], ["O", "2a", 0.1469, 0.5009, 0.4955], ["O", "2a", 0.3272, 0.5637, 0.0117], ["O", "2a", 0.4418, 0.8129, 0.3132], ["O", "2a", 0.4665, 0.8375, 0.6868]], "relaxed_in": "r²SCAN", "starting_structure": "a calculated one from the Open Quantum Materials Database"}, "values": {"static_permittivity": 15.8, "electronic_permittivity": 3.94, "ionic_permittivity": 11.8, "refractive_index": 1.98, "principal_refractive_indices": [1.945, 1.998, 2.009], "birefringence": 0.064, "reflectance_below_the_gap": 0.109, "electronic_polarisability_Å3_per_formula_unit": 13.5, "static_permittivity_tensor": [[16.2, 0, -0.3], [0, 17.7, 0], [-0.3, 0, 13.4]], "electronic_permittivity_tensor": [[3.99, 0, 0.01], [0, 4.04, 0], [0.01, 0, 3.78]], "born_charges_e": [{"site": "Na", "mean": 1.13, "tensor": [[1.07, -0.01, 0.1], [-0.05, 1.08, 0.01], [-0.05, -0.1, 1.25]]}, {"site": "Y", "mean": 3.68, "tensor": [[4.03, -0.29, 0.06], [-0.24, 3.91, -0.41], [-0.07, -0.32, 3.11]]}, {"site": "Mg", "mean": 2.63, "tensor": [[2.58, 0.26, -0.3], [-0.27, 2.69, 0.01], [0.26, 0.09, 2.63]]}, {"site": "W", "mean": 6.22, "tensor": [[6.31, 0.22, 0], [0.16, 6.44, -0.07], [-0.03, 0, 5.92]]}, {"site": "O1", "mean": -2.13, "tensor": [[-2.98, -0.94, 0.19], [-1.07, -1.99, -0.1], [-0.07, -0.15, -1.43]]}, {"site": "O2", "mean": -2.19, "tensor": [[-1.84, -0.88, -0.1], [-0.92, -3.18, 0.09], [-0.33, -0.17, -1.54]]}, {"site": "O3", "mean": -2.39, "tensor": [[-2.42, 0.25, 0.57], [0.39, -2.13, 0.19], [0.41, 0.19, -2.6]]}, {"site": "O4", "mean": -2.13, "tensor": [[-1.35, -0.11, 0.51], [-0.02, -1.22, 0.23], [0.65, 0.25, -3.81]]}, {"site": "O5", "mean": -2.44, "tensor": [[-2.41, -0.75, -0.51], [-0.73, -3.19, -0.82], [-0.36, -0.5, -1.73]]}, {"site": "O6", "mean": -2.4, "tensor": [[-2.99, -0.54, -0.53], [-0.47, -2.4, -0.29], [-0.43, -0.1, -1.81]]}], "infrared_active_frequencies_cm-1": [94, 104, 136, 145, 154, 155, 162, 163, 175, 175, 180, 183, 192, 206, 217, 221, 240, 246, 250, 273, 274, 286, 292, 294, 307, 310, 313, 326, 327, 334, 337, 356, 359, 362, 378, 383, 402, 420, 424, 435, 466, 475, 495, 501, 513, 526, 555, 560, 575, 615, 623, 684, 692, 754, 792, 854, 864], "permittivity_that_each_adds": [0.02, 0.08, 0.24, 0.02, 0.34, 0.36, 0.5, 0.26, 0.47, 0.17, 0.28, 0.0, 0.11, 0.16, 0.0, 0.14, 0.08, 0.14, 0.0, 0.84, 0.46, 0.71, 0.44, 0.12, 0.98, 0.01, 0.3, 0.63, 0.0, 0.03, 0.24, 0.97, 0.07, 0.68, 0.35, 0.33, 0.05, 0.03, 0.08, 0.16, 0.0, 0.06, 0.06, 0.0, 0.0, 0.03, 0.04, 0.01, 0.16, 0.19, 0.05, 0.19, 0.03, 0.0, 0.11, 0.05, 0.0], "other_optical_frequencies_cm-1": [], "highest_polar_longitudinal_frequency_cm-1": 893}, "ground_state": {"method": "r²SCAN", "program": "dft", "energy_above_hull_meV_per_atom": 0, "magnetic_order": "none"}, "notes_on_the_results": {"notes": ["Of the 11.8 that the ions add to the mean permittivity, 0.98 comes from the vibration at 307 cm⁻¹ (kinetic energy 73% O and 14% Mg) and 0.97 from that at 356 cm⁻¹ (60% O and 33% Mg). The lowest vibration that adds 0.1 or more is at 136 cm⁻¹ (52% W, 21% O, 15% Na and 10% Y), and adds 0.24. The polar vibrations' mean frequency, weighted by what each adds and taken over inverse squares, is 243 cm⁻¹.", "The lowest optical vibration's kinetic energy is 65% W, 14% O and 10% Y, and the highest one's 99% O."]}, "run_times": {"this_property": ["r²SCAN DFPT Γ-point phonons, permittivity and Born charges with their ground state (20 atoms, 36 k-points, further k-points of its own for the field's response): 2.5 min on 16 vCPUs (Intel Xeon)."]}}